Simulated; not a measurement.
{"formula": "CdIn4P4S", "space_group": "R3m", "property": "Seebeck coefficient against doping and temperature", "of": {"carriers": "holes"}, "method": {"name": "Boltzmann equation at a constant relaxation time, on HSE06's bands with spin–orbit coupling, as our own script fitted them to its levels and r²SCAN's", "program": "The DFT code and BoltzTraP2 26.3.1", "known_error": "In our tests on 16 doped crystals with gaps under 1 eV in r²SCAN, it missed 66 measured coefficients by 20 μV/K in the median, and nine in ten by under 70. Our checks add no k-points between the lines that a note describes, so a value can occasionally be off by several times what they show, above all where many bands cross near an edge, as in a supercell."}, "notes": ["Each mass is that of one parabolic band with as many holes and the same conductivity or Seebeck coefficient.", "While one sign of carrier conducts, the coefficient depends on how the relaxation time changes with energy, and not on its length. The second set of values has scattering in proportion to the density of states, which in doped crystals missed measurements by more, nearly always falling short, and sometimes had the wrong sign.", "Doping only moves the Fermi level in the static crystal's bands, which is crude at 10²¹ per cm³. Phonon drag and polarons are left out, and whether the crystal can be so doped or so heated isn't calculated."], "caution": "Some of these results are doubtful; see the notes after them.", "structure": {"cell": {"a": 4.156, "c": 50.997}, "sites": [["Cd", "3a", 0, 0, 0], ["In", "3a", 0, 0, 0.1988], ["In", "3a", 0, 0, 0.3988], ["In", "3a", 0, 0, 0.5985], ["In", "3a", 0, 0, 0.7988], ["P", "3a", 0, 0, 0.0491], ["P", "3a", 0, 0, 0.2492], ["P", "3a", 0, 0, 0.4491], ["P", "3a", 0, 0, 0.8491], ["S", "3a", 0, 0, 0.6475]], "relaxed_in": "r²SCAN+rVV10", "starting_structure": "a calculated one, made by putting other elements into a structure from the Materials Project or the Crystallography Open Database and relaxing it with the learned potential PET-OMat"}, "values": {"net_doping_per_cm3": [1e+18, 1e+19, 1e+20, 1e+21], "seebeck_coefficient_microvolt_per_K": {"300 K": [446, 256, 119, 36], "600 K": [562, 366, 185, 70], "900 K": [623, 426, 237, 100]}, "seebeck_coefficient_with_scattering_by_density_of_states_microvolt_per_K": {"300 K": [380, 192, 80, 8], "600 K": [498, 304, 138, 17], "900 K": [550, 362, 177, 34]}, "seebeck_coefficient_by_axis_microvolt_per_K": {"a": {"300 K": [446, 256, 119, 30], "600 K": [559, 363, 181, 60], "900 K": [616, 418, 228, 91]}, "c": {"300 K": [null, null, null, 69], "600 K": [757, 565, 402, 123], "900 K": [824, 630, 424, 149]}}, "conductivity_over_relaxation_time_1e18_per_ohm_m_s": {"300 K": [0.043, 0.41, 3.3, 29], "600 K": [0.035, 0.35, 3.3, 28], "900 K": [0.033, 0.33, 3.2, 28]}, "conductivity_over_relaxation_time_by_axis_1e18_per_ohm_m_s": {"a": {"300 K": [0.064, 0.6, 4.9, 36], "600 K": [0.052, 0.52, 4.9, 35], "900 K": [0.048, 0.47, 4.6, 35]}, "c": {"300 K": [null, null, null, 14], "600 K": [0.0014, 0.014, 0.18, 14], "900 K": [0.0036, 0.037, 0.44, 13]}}, "undoped_seebeck_coefficient_microvolt_per_K": {"600 K": -813, "900 K": -543}, "undoped_seebeck_coefficient_with_scattering_by_density_of_states_microvolt_per_K": {"600 K": -1074, "900 K": -716}, "undoped_seebeck_coefficient_by_axis_microvolt_per_K": {"a": {"600 K": -679, "900 K": -453}, "c": {"600 K": -1132, "900 K": -757}}, "undoped_conductivity_over_relaxation_time_1e18_per_ohm_m_s": {"600 K": 1.3e-05, "900 K": 0.0015}, "undoped_conductivity_over_relaxation_time_by_axis_1e18_per_ohm_m_s": {"a": {"600 K": 1.4e-05, "900 K": 0.0016}, "c": {"600 K": 1.2e-05, "900 K": 0.0013}}, "undoped_carriers_of_each_sign_per_cm3": {"600 K": 49000000000000.0, "900 K": 6100000000000000.0}, "fermi_level_below_the_valence_band_top_eV": {"300 K": [-0.07, -0.01, 0.08, 0.37], "600 K": [-0.21, -0.09, 0.06, 0.36], "900 K": [-0.36, -0.18, 0.01, 0.34]}, "conductivity_mass_in_electron_masses": {"300 K": [0.66, 0.69, 0.85, 0.99], "600 K": [0.8, 0.81, 0.85, 1.0], "900 K": [0.86, 0.86, 0.88, 1.0]}, "seebeck_mass_in_electron_masses": {"300 K": [0.69, 0.71, 0.96, 1.2], "600 K": [0.85, 0.86, 0.91, 1.2], "900 K": [0.91, 0.92, 0.94, 1.2]}, "highest_power_factor_over_relaxation_time_1e10_W_per_m_K2_s": {"300 K": 4.9, "600 K": 14, "900 K": 28}, "doping_at_that_power_factor_per_cm3": {"300 K": 1e+20, "600 K": 1e+21, "900 K": 1e+21}, "seebeck_coefficient_at_that_power_factor_microvolt_per_K": {"300 K": 101, "600 K": 70, "900 K": 100}, "with_a_coefficient_of_at_least_100_microvolt_per_K": {"highest_power_factor_over_relaxation_time_1e10_W_per_m_K2_s": {"600 K": 12}, "doping_at_that_power_factor_per_cm3": {"600 K": 2e+20}, "seebeck_coefficient_at_that_power_factor_microvolt_per_K": {"600 K": 144}}, "gap_of_these_bands_eV": 1.28}, "ground_state": {"method": "r²SCAN+rVV10", "program": "dft", "energy_above_hull_meV_per_atom": 8, "magnetic_order": "none"}, "notes_on_the_results": {"notes": ["The bands are r²SCAN's, corrected by a fit to HSE06's own levels at 40 k-points. Near the edges the fit misses a point that is left out of it by about 2 meV, on average.", "The bands have a gap of 1.28 eV, against a gap of 0.93 eV in r²SCAN with spin–orbit coupling.", "The sums count the calculated bands' states within 1.2 eV of the band edges, with BoltzTraP2's limit on the Fermi function's argument (fd._FD_XMAX) set to 60. For the second set, our script finds the mean squared velocity at each energy in bins of 0.005 meV, on up to eight randomly shifted k-meshes.", "BoltzTraP2 interpolated the bands from 454 k-points that symmetry leaves distinct, and misses further points near the edges by about 1 meV. The crystal's lattice planes lie up to 17.0 Å apart, so each k-point near a band edge was put on a line of 16 across the zone, at right angles to those planes. As a check, the sums were repeated with lines of half as many, and with a Fourier series that is smoother from one line to the next, each time with other random shifts. That changes the given tables of Seebeck coefficients and conductivities by 3% or less, with a coefficient's size taken as at least 86 μV/K and at most 500. The values along an axis are null wherever it conducts under 2% as well as the best, since the fit's errors of a few meV can exceed the bands' own dispersion along it.", "The undoped values hang on the gap, and the coefficient above all on the assumption that electrons and holes have the same relaxation time. At 600 and 900 K they hold only for a perfect crystal, since a real one's defects can outnumber so few carriers. At 300 K so few carriers cross the gap that they aren't given.", "The values without an axis are for grains of all orientations side by side. It can conduct under 5% as well along c as it does at best, so the coefficient there is of little use, and a few carriers of the other sign can set it.", "The highest power factor is sought among the dopings of 10¹⁷ to 10²¹ per cm³ that give the coefficient the carriers' own sign, and leave the Fermi level within 0.5 eV of the gap. At 600 and 900 K it is still rising at one of those limits. At 600 K its coefficient is under 100 μV/K in size, so the carriers' own conduction of heat would leave a poor thermoelectric.", "The remaining notes are on the crystal's structure and ground state.", "At its size, the gap in r²SCAN+rVV10 is typically 20 to 40% too narrow, by our tests, and can be under half the real one."]}, "run_times": {"this_property": ["r²SCAN single point, 2 runs (10 atoms): 7 s (49 k-points) and 16 s (196 k-points) on 4 vCPUs (AMD EPYC).", "r²SCAN single point with band energies, 2 runs (10 atoms, 121 k-points): 10 s (bands at 3 k-points) and 31 s (bands at 72 k-points) on 4 vCPUs (AMD EPYC).", "r²SCAN+SOC single point with band energies, 9 runs (10 atoms, 100 k-points): from 10 s (bands at 4 k-points) to 44 s (bands at 127 k-points) on 16 vCPUs (AMD EPYC), summing to 3.7 min.", "Gaussian-process model of a hybrid's correction to the bands, 3 runs: 1 to 2 s each on 4 vCPUs (AMD EPYC), summing to 4 s.", "HSE06+SOC single point with band energies, 2 runs (10 atoms, 16 k-points, light settings): 3.8 min (bands at 16 k-points) and 4.7 min (bands at 20 k-points) on 16 vCPUs (AMD EPYC).", "BoltzTraP2, band interpolation and Boltzmann transport, 3 runs (10 atoms, 26 bands): from 51 s to 62 s (both of those: 454 irreducible k-points) on 4 vCPUs (Intel Xeon), summing to 2.8 min.", "Together these used 3.5 vCPU-hours."]}}